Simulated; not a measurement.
{"formula": "BaSn2Te3", "space_group": "Pmc2_1", "property": "relaxed structure and formation energy", "method": {"name": "r²SCAN+rVV10", "program": "our DFT code"}, "notes": ["A learned potential took the relaxation's first steps, and DFT finished it. No distortion of lower symmetry was looked for, except any that an order of spins or orbitals brings, so the crystal may be unstable against one.", "The values with spin–orbit coupling rest on a further run, with no atom moved. All the others leave it out. In our tests on six compounds, our DFT code and VASP differed by 0.01 eV per atom on average in the coupling's effect on the formation energy.", "The hull is built from a list of measured and predicted phases of these elements, in the same method. Most of those were relaxed by a learned potential and then loosely by DFT, which in a few left the potential's cell as it was.", "A label such as Sn1 counts that element's sites, in the structure's order.", "The formation energy is relative to bcc Ba, grey Sn and trigonal Te.", "Our list of phases has no other structure of this formula, so none was compared.", "Without spin–orbit coupling, a narrow gap in r²SCAN+rVV10 of a compound of Sb, Te, Hg or Tl can be too wide as well as too narrow."], "values": {"formation_energy_eV_per_atom": -0.838, "energy_above_hull_meV_per_atom": 55, "cohesive_energy_eV_per_atom": 3.62, "band_gap_eV": 0.74, "gap_is_direct": false, "least_direct_gap_eV": 0.79, "density_g_per_cm3": 5.94, "volume_Å3_per_atom": 35.31, "magnetic_order": "none", "formation_energy_with_spin_orbit_eV_per_atom": -0.828, "band_gap_with_spin_orbit_eV": 0.67, "least_direct_gap_with_spin_orbit_eV": 0.75, "dimensions_of_bonding": 3, "is_polar": true, "nearest_neighbours_Å": {"Sn–Te": 2.92, "Ba–Te": 3.49}, "neighbours": {"Ba": "7 Te (4 at 3.49, 2 at 3.54 and 1 at 3.88 Å) and 2 Sn at 3.73 and 3.76 Å", "Sn1": "5 Te (1 at 2.92, 2 at 3.16 and 2 at 3.22 Å) and 2 Ba at 3.73 and 3.76 Å [SnTe₅ square pyramid]", "Sn2": "4 Te (2 at 3.03, 1 at 3.08 and 1 at 3.16 Å) [SnTe₄, with angles of 91, 93, 94 and 174°; 2 more Te at 3.70 Å]", "Te1": "3 Sn (1 at 2.92 and 2 at 3.03 Å) and 1 Ba at 3.88 Å", "Te2": "2 Sn at 3.16 Å (89° apart) and 4 Ba (2 at 3.49 and 2 at 3.54 Å)", "Te3": "4 Sn (1 at 3.08, 1 at 3.16 and 2 at 3.22 Å) and 2 Ba at 3.49 Å"}, "lowest_mixture_of_other_formulas": [{"formula": "SnTe", "space_group": "Fm-3m", "share_of_atoms": 0.667, "formation_energy_eV_per_atom": -0.283, "structure_is_from": "the Materials Project"}, {"formula": "BaTe", "space_group": "Fm-3m", "share_of_atoms": 0.333, "formation_energy_eV_per_atom": -2.114, "structure_is_from": "the Materials Project"}], "energy_above_that_mixture_meV_per_atom": 55}, "structure": {"cell": {"a": 4.42, "b": 11.832, "c": 8.102}, "sites": [["Ba", "2a", 0, 0.1312, 0], ["Sn", "2a", 0, 0.1827, 0.4575], ["Sn", "2b", 0.5, 0.4934, 0.4932], ["Te", "2a", 0, 0.3756, 0.6815], ["Te", "2b", 0.5, 0.0679, 0.6792], ["Te", "2b", 0.5, 0.2997, 0.2246]], "relaxed_in": "r²SCAN+rVV10", "before_relaxation": {"source": "a calculated one from the Alexandria database", "space_group": "Pmc2_1", "cell": {"a": 4.475, "b": 12.012, "c": 8.177}, "sites": [["Ba", "2a", 0, 0.131, 0], ["Sn", "2a", 0, 0.1861, 0.4618], ["Sn", "2b", 0.5, 0.4942, 0.4936], ["Te", "2a", 0, 0.3789, 0.6859], ["Te", "2b", 0.5, 0.0667, 0.68], ["Te", "2b", 0.5, 0.2992, 0.2249]]}}, "notes_on_the_results": {"notes": ["Through its 7 Te, Ba shares faces with 2 Ba and 1 Sn, edges with 2 Ba and 2 Sn, and corners with 4 Ba and 12 Sn. Through its 5 Te, Sn1 shares a face with 1 Ba, edges with 2 Ba and 4 Sn, and corners with 6 Ba and 2 Sn (Sn–Te–Sn 134°). Through its 4 Te, Sn2 shares edges with 2 Sn, and corners with 6 Ba and 6 Sn (Sn–Te–Sn 81 to 134°).", "No moments survive from a start with parallel spins.", "The band gap is indirect, from a point near k = (0.19, 0.21, 0) to Γ. At their nearest, the two edges' k-points lie 0.30 Å⁻¹ apart. The least direct gap lies at Γ. Here k is in the reciprocal axes of the conventional cell."], "on_the_method": {"known_error": "On compounds with a large volume per atom in our tests, it missed measured formation enthalpies by 0.06 eV per atom and volumes by 1.7% on average. Its competing phases and elements may have used any of our builds. Put on one zero, their energies agreed within 0.13 meV per atom in nine of ten, but about one magnetic run in fifty ended in another state."}}, "run_times": {"relaxation_and_ground_state": ["The learned potential PET-MAD, first guess at the structure, which DFT may not use (12 atoms): 14 s on 4 vCPUs (AMD EPYC).", "Our DFT code, r²SCAN+rVV10 single point, 2 runs (12 atoms): 13 s (36 k-points) and 26 s (30 k-points, spin-polarised) on 4 vCPUs (Intel Xeon).", "Our DFT code, r²SCAN+rVV10 relaxation, 2 runs (12 atoms): 25 s (120 k-points, 2 steps) and 55 s (48 k-points, 11 steps) on 16 vCPUs (Intel Xeon).", "Our DFT code, r²SCAN+rVV10 single point with band energies, 2 runs (12 atoms, 60 k-points): 15 s (bands at 32 k-points) and 50 s (bands at 91 k-points) on 16 vCPUs (Intel Xeon).", "Our DFT code, r²SCAN+rVV10 single point with band energies, 2 runs (12 atoms, 60 k-points, bands at 10 k-points): 31 to 47 s each on 4 vCPUs (Intel Xeon).", "Our DFT code, r²SCAN+rVV10+SOC single point with band energies (12 atoms, 36 k-points, bands at 12 k-points): 61 s on 16 vCPUs (Intel Xeon).", "Together these used 64 vCPU-minutes."]}}